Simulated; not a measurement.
{"formula": "Sc2Mg2PdPt2Zn", "space_group": "P-4m2", "property": "surface energy and work function", "of": {"face": "(1 1 2)", "termination": "Sc2Mg2PdPt2Zn, with Sc2Mg2PdPt2Zn at 2.29 Å beneath it as cut"}, "method": {"name": "r²SCAN on a slab", "program": "dft", "known_error": "In our r²SCAN tests, work functions were 0.2 eV too low on average and up to 0.7 (37 faces of 16 crystals), and five elements' mean surface energies within 21% of measurement; compounds' are untested."}, "notes": ["The surface stress is rough: in our test on one face of a metal, it went from 0.8 to 1.9 N/m with the mesh and the thickness.", "The slab is bare and stoichiometric. A learned potential (PET-OMat) chose its cut and starting positions, from which r²SCAN relaxed it. A reconstruction may have been missed, and no other thickness was tried.", "The values leave out spin–orbit coupling."], "values": {"surface_energy_J_per_m2": 1.27, "work_function_eV": 3.85, "tensile_surface_stress_averaged_over_directions_N_per_m": 1.6, "outer_atoms_move_out_from_slab_middle_A": {"Sc": {"least": -0.04, "greatest": 0.12}, "Mg": 0.1, "Pd": -0.1, "Pt": -0.21, "Zn": -0.06}}, "structure": {"cell": {"a": 4.555, "c": 6.493}, "sites": [["Sc", "2g", 0, 0.5, 0.2454], ["Mg", "2g", 0, 0.5, 0.7507], ["Pd", "1a", 0, 0, 0], ["Pt", "1b", 0.5, 0.5, 0], ["Pt", "1d", 0, 0, 0.5], ["Zn", "1c", 0.5, 0.5, 0.5]], "relaxed_in": "r²SCAN", "starting_structure": "a calculated one from the Open Quantum Materials Database", "slab": {"atoms": 40, "thickness_A": 11.4, "surface_cell": {"a": 6.44, "b": 9.15, "gamma": 90.0}}}, "ground_state": {"method": "r²SCAN", "program": "dft", "energy_above_hull_meV_per_atom": 35, "magnetic_order": "none"}, "notes_on_the_results": {"notes": ["The cut breaks 13.6 Sc–Mg (3.21 to 3.28 Å), 6.8 Mg–Pt (2.79 to 2.80 Å), 6.8 Pd–Pt (3.22 to 3.25 Å), 6.8 Pt–Zn (3.22 to 3.25 Å), 6.8 Sc–Pt (2.78 to 2.81 Å), 3.4 Mg–Pd (2.79 Å), 3.4 Mg–Zn (2.80 Å), 3.4 Sc–Pd (2.78 Å) and 3.4 Sc–Zn (2.81 Å) bonds per nm², for the two new faces together."]}, "run_times": {"this_property": ["The learned potential PET-OMat, first guess at the structure, which DFT may not use (8 atoms): 8 s on 4 vCPUs (AMD EPYC).", "The learned potential PET-OMat, screening and relaxations of candidate slabs, 3 runs (at most 112 atoms): from 35 s (1 face) to 5.7 min (13 faces) on 16 vCPUs (AMD EPYC), summing to 7.3 min.", "r²SCAN relaxation in a fixed cell, 4 runs (cell with vacuum): from 16 s (16 atoms, 64 k-points, 4 steps) to 1.7 min (40 atoms, 24 k-points, 5 steps) on 16 vCPUs, summing to 3.9 min.", "r²SCAN single point, 5 runs: from 50 s (16 atoms, 144 k-points, cell with vacuum) to 2.1 min (40 atoms, 54 k-points, cell with vacuum) on 16 vCPUs, summing to 5.7 min.", "r²SCAN single point, 3 runs (8 atoms): from 51 s (1,440 k-points) to 3.8 min (1,566 k-points) on 4 vCPUs (Intel Xeon), summing to 6.0 min.", "Together these used 4.9 vCPU-hours.", "These runs were for 4 cuts of its faces together."]}}